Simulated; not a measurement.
{"formula": "ZrAg", "space_group": "P4/nmm", "property": "relaxed structure and ground state", "method": {"name": "revPBE", "program": "dft", "in_general": "The crystal is relaxed with density functional theory in a plane-wave PAW code, using revPBE, a GGA functional, with spin. DFT starts from a learned potential's guess (PET-MAD or PET-OMat) where that lies near the starting structure, and from the starting structure too where the guess goes far. A few collinear magnetic orders are tried wherever a moment survives, and the relaxation keeps the starting symmetry unless such an order lowers it. All this is at 0 K, for perfectly ordered crystals, without zero-point energy, spin–orbit coupling, a Hubbard U or long-range dispersion forces."}, "values": {"volume_Å3_per_atom": 20.7, "density_g_per_cm3": 7.99, "formation_energy_eV_per_atom": -0.123, "band_gap_eV": 0.0, "magnetic_order": "none"}, "structure": {"origin_choice": 2, "cell": {"a": 3.516, "c": 6.699}, "sites": [["Zr", "2c", 0.25, 0.25, 0.1421], ["Ag", "2c", 0.25, 0.25, 0.6154]], "relaxed_in": "revPBE", "starting_structure": "a measured one from the Crystallography Open Database", "before_relaxation": {"space_group": "P4/nmm", "origin_choice": 2, "cell": {"a": 3.468, "c": 6.603}, "sites": [["Zr", "2c", 0.25, 0.25, 0.145], ["Ag", "2c", 0.25, 0.25, 0.605]]}}, "measured": ["Measured at an unlisted temperature: a = 3.468 Å and c = 6.603 Å (Acta Chemica Scandinavica, 1952; COD 1509569). The relaxed volume is 4.3% larger. In the measured cell, the relaxed fractional coordinates put every atom within 0.07 Å of its measured place."], "notes_on_the_results": {"notes": ["Relaxed ZrAg: space group P4/nmm, 4 atoms in the primitive cell, 20.70 Å³ per atom, 7.99 g/cm³", "Neighbours: Zr has 6 Ag (4 at 2.97, 1 at 3.17 and 1 at 3.53 Å) and 8 Zr (4 at 3.13 and 4 at 3.52 Å). Ag has 4 Ag at 2.93 Å and 6 Zr (4 at 2.97, 1 at 3.17 and 1 at 3.53 Å) [4 more Ag at 3.52 Å].", "Formation energy: −0.123 eV per atom, from hcp Zr (space group P6_3/mmc) and fcc Ag (space group Fm-3m).", "Magnetism: no moments. No lower state came from starting with parallel spins.", "Band gap (revPBE): none, so it is a metal. The density of states at the Fermi level, averaged over about 0.1 eV, is 0.59 per eV per atom."]}, "run_times": {"this_calculation": ["revPBE single point, 4 runs (4 atoms): from 4 s (384 k-points, light settings) to 6 s (384 k-points, spin-polarised, light settings) on 4 vCPUs (AMD EPYC), summing to 20 s.", "revPBE relaxation, 2 runs (4 atoms): 7 s (486 k-points, 6 steps) and 16 s (2,560 k-points, 5 steps) on 4 vCPUs (AMD EPYC).", "revPBE single point with band energies (4 atoms, 512 k-points, bands at 242 k-points): 9 s on 4 vCPUs (AMD EPYC).", "Together these used 3.5 vCPU-minutes."]}}